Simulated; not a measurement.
{"formula": "CaAg6Sn6", "space_group": "Immm", "property": "Mössbauer parameters", "of": {"nucleus": "119Sn"}, "method": {"name": "r²SCAN", "program": "dft", "known_error": "In our tests its isomer shifts missed 27 measured ones by 0.12 mm/s on average, and its splittings were typically a quarter off, and too large for tin(II)."}, "notes": ["The parameters are for atoms at rest. Velocities are for the γ ray of 23.87 keV. The splitting has the sign of eQVzz, for the excited level's tabulated quadrupole moment Q of −132 mb (Stone, IAEA, INDC(NDS)-0833, 2021). A site's number counts its element's sites in the structure's order.", "The isomer shift is against CaSnO₃ or SnO₂, from the density at the nucleus by a straight line that is fitted to the measured shifts of 27 sites. How well it ranks similar crystals hasn't been tested.", "Spin–orbit coupling is left out, which can move the gradients at and beside Sn. In our tests it moved some heavy elements' by next to nothing, and Bi's in Bi₂Se₃ by over half.", "Where the asymmetry is near 1, the signs and Vzz's axis say little.", "The remaining notes are on the crystal's structure and ground state.", "r²SCAN puts grey tin, the reference for Sn, about 0.1 eV per atom too far below white tin, the metal (against the real difference in Mehl et al., arXiv:2010.07168). So a metal's formation energy can be about 0.1 eV too high for each Sn atom, as our fit to measured intermetallics also finds, with a wide scatter. That changes its energy above the hull only where elemental Sn is a competing phase."], "structure": {"cell": {"a": 5.893, "b": 9.605, "c": 10.219}, "sites": [["Ca", "2a", 0, 0, 0], ["Ag", "4h", 0, 0.2475, 0.5], ["Ag", "8k", 0.25, 0.25, 0.25], ["Sn", "4g", 0, 0.3469, 0], ["Sn", "4i", 0, 0, 0.3328], ["Sn", "4j", 0.5, 0, 0.1627]], "relaxed_in": "r²SCAN", "starting_structure": "a calculated one from the Alexandria database"}, "values": {"sites": {"Sn1": {"isomer_shift_mm_per_s": 2.45, "quadrupole_splitting_mm_per_s": 0.99, "Vzz_1e21_V_per_m2": -11.9, "asymmetry": 0.09, "Vzz_axis": "along b (towards a neighbouring Sn)"}, "Sn2": {"isomer_shift_mm_per_s": 2.58, "quadrupole_splitting_mm_per_s": -1.19, "Vzz_1e21_V_per_m2": 13.0, "asymmetry": 0.82, "Vzz_axis": "along a"}, "Sn3": {"isomer_shift_mm_per_s": 2.29, "quadrupole_splitting_mm_per_s": -0.73, "Vzz_1e21_V_per_m2": 8.72, "asymmetry": 0.16, "Vzz_axis": "along c"}}, "mean_isomer_shift_mm_per_s": 2.44}, "ground_state": {"method": "r²SCAN", "program": "dft", "energy_above_hull_meV_per_atom": 76, "magnetic_order": "none"}, "notes_on_the_results": {"notes": ["By Löwdin's projections, Sn1's valence shell holds 1.65 s and 2.85 p electrons, of which the p orbital along the axis of Vzz holds 0.97 electrons, and the two across it 0.94 each on average; Sn2's valence shell holds 1.69 s and 2.77 p electrons, of which the p orbital along the axis of Vzz holds 0.76 electrons, and the two across it 1.01 each on average; Sn3's valence shell holds 1.61 s and 2.98 p electrons, of which the p orbital along the axis of Vzz holds 0.86 electrons, and the two across it 1.06 each on average. These counts move charge from anions to cations, so they compare only between sites with like neighbours, and to about 0.03 electron. In our tests such counts followed large changes of a gradient, but not always those of about 10%. In a few test crystals an s electron was worth about +3.6 mm/s of shift, and a p electron −0.4."]}, "run_times": {"this_property": ["r²SCAN single point with electric field gradients, 2 runs (13 atoms): 12 s (320 k-points) and 14 s (720 k-points) on 16 vCPUs (AMD EPYC).", "r²SCAN single point (13 atoms, 320 k-points): 14 s on 16 vCPUs (AMD EPYC).", "Together these used 11 vCPU-minutes."]}}